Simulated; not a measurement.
{"material": "amorphous Ta₀.₉In₀.₁O₂.₄ on GaN", "family": "amorphous insulators on GaN and silicon carbide", "design": {"channel": "GaN", "host": "Ta", "guest": "In", "share": 0.1, "nitrogen": 0}, "what": "one periodic stack of amorphous Ta₀.₉In₀.₁O₂.₄ and GaN(0001), with two interfaces", "formula": "Ga120In3Ta27H18N120O81", "method": "Quenched from the melt with the learned potential PET-MAD, and partly relaxed in r²SCAN with the channel's inner planes held. The barriers use this stack's line-up, HSE06 edges for the channel, and dielectric-dependent PBE0 edges for the vibrating glass. The channel is two mirrored halves, whose backs are capped with hydrogen and face each other across a gap.", "check_against_measurements": {"summary": "Barriers for holes were compared with 18 photoemission values from three groups, mostly of simple oxides on GaN. A change of insulator within one group's values was 0.63 eV off, against 1.03 eV for predicting no change, but among the metal oxides alone it was hardly better than predicting no change. Barriers for electrons failed the same check (1.6 eV off, no better than no change), and oxynitrides, the interface's own dipole and the other properties are unchecked.", "properties": {"barrier for holes": {"bar": "missed, with an error in a change of 0.63 eV, where 0.5 was allowed and predicting no change gives 1.03", "least_change_taken_as_resolved": "0.65 eV"}}, "failed": {"barrier for electrons": "an error in a change of 1.63 eV, against a bar of 0.50 and 1.60 for predicting no change"}}, "known_limit": "Against 12 measured cases on GaN and SiC, ten of this method's conduction edges were within about 0.8 eV, as often high as low. MgO's was about 3 eV too low, and that of an oxide of Al and Ti 1.5 eV too high. So a change in the barrier for electrons between insulators was no better than predicting none.", "caveats": ["By our own rule, a cell is partly crystallised if its cations' strongest Bragg peak is over half a perfect crystal's. Glassy ones have 0.15 to 0.4 of it, and some lie between.", "The hybrid's gaps of these glasses can miss those of real films by about 2 eV either way. Silica's is 9.9 eV against a measured 8.9 (Afanas'ev and Stesmans, 2000), and MgO's barriers on GaN are 2.3 eV for holes and 0.1 for electrons, against a measured 1.2 and 2.8 (Supardan and colleagues, 2019)."], "against_photoemission": "This very pair wasn't compared. In the check's Ta₂O₅ on GaN, the insulator's conduction edge over the channel's valence edge is 0.78 eV above one group's measured value, and the barrier for holes is 0.44 eV above one group's measured value. This design may miss by another amount.", "quench_ps": 13.8, "partly_crystallised": false, "strongest_bragg_peak_of_the_cations": 0.315, "barriers_ev": {"electrons": 1.402, "holes": 0.953}, "r2scan_gap_at_one_k_point_ev": 2.41, "largest_force_left_ev_angstrom": 0.119, "structure_from_learned_potential": {"lattice_angstrom": [[9.567, 5.524, 0.0], [-9.567, 5.524, 0.0], [0.0, 0.0, 46.874]], "sites_fractional": [["Ga", 0.9997, 0.5019, 0.5993], ["Ga", 0.1654, 0.8352, 0.5994], ["Ga", 0.0011, 0.0027, 0.5985], ["Ga", 0.1632, 0.3356, 0.5991], ["Ga", 0.3323, 0.6674, 0.5973], ["Ga", 0.3298, 0.1695, 0.5961], ["Ga", 0.5012, 0.5061, 0.5971], ["Ga", 0.6654, 0.8355, 0.598], ["Ga", 0.5007, 0.003, 0.5981], ["Ga", 0.6641, 0.3348, 0.5972], ["Ga", 0.8304, 0.669, 0.5991], ["Ga", 0.8337, 0.1718, 0.5999], ["N", 0.164, 0.668, 0.585], ["N", 0.3324, 0.0027, 0.585], ["N", 0.1638, 0.1701, 0.584], ["N", 0.3308, 0.5, 0.5851], ["N", 0.4996, 0.8355, 0.5842], ["N", 0.4979, 0.3369, 0.5837], ["N", 0.666, 0.6706, 0.5838], ["N", 0.8336, 0.0041, 0.5859], ["N", 0.667, 0.1686, 0.5851], ["N", 0.833, 0.5026, 0.5857], ["N", 0.9999, 0.8352, 0.5856], ["N", 0.9981, 0.3356, 0.5849], ["Ga", 0.1659, 0.6667, 0.5434], ["Ga", 0.3331, 0.9999, 0.5432], ["Ga", 0.1659, 0.1673, 0.5429], ["Ga", 0.3327, 0.4995, 0.5432], ["Ga", 0.5003, 0.8335, 0.543], ["Ga", 0.4998, 0.334, 0.5426], ["Ga", 0.6668, 0.6673, 0.5428], ["Ga", 0.8335, 0.0009, 0.5437], ["Ga", 0.6671, 0.1666, 0.5433], ["Ga", 0.8338, 0.5007, 0.5436], ["Ga", 0.0002, 0.8336, 0.5437], ["Ga", 0.9997, 0.3335, 0.5435], ["N", 0.0, 0.5, 0.5295], ["N", 0.1667, 0.8333, 0.5295], ["N", 0.0, 0.0, 0.5295], ["N", 0.1667, 0.3333, 0.5295], ["N", 0.3333, 0.6667, 0.5295], ["N", 0.3333, 0.1667, 0.5295], ["N", 0.5, 0.5, 0.5295], ["N", 0.6667, 0.8333, 0.5295], ["N", 0.5, 0.0, 0.5295], ["N", 0.6667, 0.3333, 0.5295], ["N", 0.8333, 0.6667, 0.5295], ["N", 0.8333, 0.1667, 0.5295], ["Ga", 0.0, 0.5, 0.4878], ["Ga", 0.1667, 0.8333, 0.4878], ["Ga", 0.0, 0.0, 0.4878], ["Ga", 0.1667, 0.3333, 0.4878], ["Ga", 0.3333, 0.6667, 0.4878], ["Ga", 0.3333, 0.1667, 0.4878], ["Ga", 0.5, 0.5, 0.4878], ["Ga", 0.6667, 0.8333, 0.4878], ["Ga", 0.5, 0.0, 0.4878], ["Ga", 0.6667, 0.3333, 0.4878], ["Ga", 0.8333, 0.6667, 0.4878], ["Ga", 0.8333, 0.1667, 0.4878], ["N", 0.1667, 0.6667, 0.4741], ["N", 0.3333, 1.0, 0.4741], ["N", 0.1667, 0.1667, 0.4741], ["N", 0.3333, 0.5, 0.4741], ["N", 0.5, 0.8333, 0.4741], ["N", 0.5, 0.3333, 0.4741], ["N", 0.6667, 0.6667, 0.4741], ["N", 0.8333, 1.0, 0.4741], ["N", 0.6667, 0.1667, 0.4741], ["N", 0.8333, 0.5, 0.4741], ["N", 0.0, 0.8333, 0.4741], ["N", 1.0, 0.3333, 0.4741], ["Ga", 0.1667, 0.6667, 0.4323], ["Ga", 0.3333, 1.0, 0.4323], ["Ga", 0.1667, 0.1667, 0.4323], ["Ga", 0.3333, 0.5, 0.4323], ["Ga", 0.5, 0.8333, 0.4323], ["Ga", 0.5, 0.3333, 0.4323], ["Ga", 0.6667, 0.6667, 0.4323], ["Ga", 0.8333, 1.0, 0.4323], ["Ga", 0.6667, 0.1667, 0.4323], ["Ga", 0.8333, 0.5, 0.4323], ["Ga", 0.0, 0.8333, 0.4323], ["Ga", 1.0, 0.3333, 0.4323], ["N", 0.0, 0.5, 0.4187], ["N", 0.1667, 0.8333, 0.4187], ["N", 0.0, 0.0, 0.4187], ["N", 0.1667, 0.3333, 0.4187], ["N", 0.3333, 0.6667, 0.4187], ["N", 0.3333, 0.1667, 0.4187], ["N", 0.5, 0.5, 0.4187], ["N", 0.6667, 0.8333, 0.4187], ["N", 0.5, 0.0, 0.4187], ["N", 0.6667, 0.3333, 0.4187], ["N", 0.8333, 0.6667, 0.4187], ["N", 0.8333, 0.1667, 0.4187], ["Ga", 0.0, 0.5, 0.3769], ["Ga", 0.1667, 0.8333, 0.3769], ["Ga", 0.0, 0.0, 0.3769], ["Ga", 0.1667, 0.3333, 0.3769], ["Ga", 0.3333, 0.6667, 0.3769], ["Ga", 0.3333, 0.1667, 0.3769], ["Ga", 0.5, 0.5, 0.3769], ["Ga", 0.6667, 0.8333, 0.3769], ["Ga", 0.5, 0.0, 0.3769], ["Ga", 0.6667, 0.3333, 0.3769], ["Ga", 0.8333, 0.6667, 0.3769], ["Ga", 0.8333, 0.1667, 0.3769], ["N", 0.1667, 0.6667, 0.3633], ["N", 0.3333, 1.0, 0.3633], ["N", 0.1667, 0.1667, 0.3633], ["N", 0.3333, 0.5, 0.3633], ["N", 0.5, 0.8333, 0.3633], ["N", 0.5, 0.3333, 0.3633], ["N", 0.6667, 0.6667, 0.3633], ["N", 0.8333, 1.0, 0.3633], ["N", 0.6667, 0.1667, 0.3633], ["N", 0.8333, 0.5, 0.3633], ["N", 0.0, 0.8333, 0.3633], ["N", 1.0, 0.3333, 0.3633], ["H", 0.3333, 1.0, 0.3415], ["H", 0.1667, 0.1667, 0.3415], ["H", 0.3333, 0.5, 0.3415], ["H", 0.5, 0.8333, 0.3415], ["H", 0.6667, 0.6667, 0.3415], ["H", 0.6667, 0.1667, 0.3415], ["H", 0.8333, 0.5, 0.3415], ["H", 0.0, 0.8333, 0.3415], ["H", 1.0, 0.3333, 0.3415], ["Ga", 0.0069, 0.5041, 0.9996], ["Ga", 0.1679, 0.8342, 0.0007], ["Ga", 0.0021, 0.0004, 0.0027], ["Ga", 0.1698, 0.3317, 0.9995], ["Ga", 0.3373, 0.6714, 0.9997], ["Ga", 0.3334, 0.1677, 0.9997], ["Ga", 0.5025, 0.4999, 0.0002], ["Ga", 0.6676, 0.8332, 0.9991], ["Ga", 0.5069, 0.0022, 0.9998], ["Ga", 0.6704, 0.3319, 0.9988], ["Ga", 0.8351, 0.6693, 0.9993], ["Ga", 0.8382, 0.1666, 0.0039], ["N", 0.1714, 0.67, 0.0143], ["N", 0.3377, 0.0012, 0.0125], ["N", 0.1681, 0.1668, 0.015], ["N", 0.3363, 0.5029, 0.0126], ["N", 0.5037, 0.8348, 0.0138], ["N", 0.5044, 0.3338, 0.0129], ["N", 0.6688, 0.6679, 0.0136], ["N", 0.8326, 0.9959, 0.0145], ["N", 0.6697, 0.1681, 0.0146], ["N", 0.8365, 0.5017, 0.0119], ["N", 0.001, 0.8311, 0.0145], ["N", 0.0059, 0.3376, 0.0138], ["Ga", 0.1676, 0.6673, 0.0555], ["Ga", 0.3341, 0.0003, 0.0548], ["Ga", 0.1672, 0.1671, 0.0559], ["Ga", 0.3338, 0.5007, 0.0548], ["Ga", 0.5007, 0.8335, 0.0552], ["Ga", 0.5009, 0.3334, 0.0549], ["Ga", 0.6673, 0.6672, 0.0551], ["Ga", 0.8326, 0.9983, 0.056], ["Ga", 0.6663, 0.1669, 0.0558], ["Ga", 0.8337, 0.5003, 0.0545], ["Ga", 0.9999, 0.8323, 0.0557], ["Ga", 0.0019, 0.3349, 0.0555], ["N", 0.0, 0.5, 0.0691], ["N", 0.1667, 0.8333, 0.0691], ["N", 0.0, 0.0, 0.0691], ["N", 0.1667, 0.3333, 0.0691], ["N", 0.3333, 0.6667, 0.0691], ["N", 0.3333, 0.1667, 0.0691], ["N", 0.5, 0.5, 0.0691], ["N", 0.6667, 0.8333, 0.0691], ["N", 0.5, 0.0, 0.0691], ["N", 0.6667, 0.3333, 0.0691], ["N", 0.8333, 0.6667, 0.0691], ["N", 0.8333, 0.1667, 0.0691], ["Ga", 0.0, 0.5, 0.1108], ["Ga", 0.1667, 0.8333, 0.1108], ["Ga", 0.0, 0.0, 0.1108], ["Ga", 0.1667, 0.3333, 0.1108], ["Ga", 0.3333, 0.6667, 0.1108], ["Ga", 0.3333, 0.1667, 0.1108], ["Ga", 0.5, 0.5, 0.1108], ["Ga", 0.6667, 0.8333, 0.1108], ["Ga", 0.5, 0.0, 0.1108], ["Ga", 0.6667, 0.3333, 0.1108], ["Ga", 0.8333, 0.6667, 0.1108], ["Ga", 0.8333, 0.1667, 0.1108], ["N", 0.1667, 0.6667, 0.1245], ["N", 0.3333, 1.0, 0.1245], ["N", 0.1667, 0.1667, 0.1245], ["N", 0.3333, 0.5, 0.1245], ["N", 0.5, 0.8333, 0.1245], ["N", 0.5, 0.3333, 0.1245], ["N", 0.6667, 0.6667, 0.1245], ["N", 0.8333, 1.0, 0.1245], ["N", 0.6667, 0.1667, 0.1245], ["N", 0.8333, 0.5, 0.1245], ["N", 0.0, 0.8333, 0.1245], ["N", 1.0, 0.3333, 0.1245], ["Ga", 0.1667, 0.6667, 0.1662], ["Ga", 0.3333, 1.0, 0.1662], ["Ga", 0.1667, 0.1667, 0.1662], ["Ga", 0.3333, 0.5, 0.1662], ["Ga", 0.5, 0.8333, 0.1662], ["Ga", 0.5, 0.3333, 0.1662], ["Ga", 0.6667, 0.6667, 0.1662], ["Ga", 0.8333, 1.0, 0.1662], ["Ga", 0.6667, 0.1667, 0.1662], ["Ga", 0.8333, 0.5, 0.1662], ["Ga", 0.0, 0.8333, 0.1662], ["Ga", 1.0, 0.3333, 0.1662], ["N", 0.0, 0.5, 0.1799], ["N", 0.1667, 0.8333, 0.1799], ["N", 0.0, 0.0, 0.1799], ["N", 0.1667, 0.3333, 0.1799], ["N", 0.3333, 0.6667, 0.1799], ["N", 0.3333, 0.1667, 0.1799], ["N", 0.5, 0.5, 0.1799], ["N", 0.6667, 0.8333, 0.1799], ["N", 0.5, 0.0, 0.1799], ["N", 0.6667, 0.3333, 0.1799], ["N", 0.8333, 0.6667, 0.1799], ["N", 0.8333, 0.1667, 0.1799], ["Ga", 0.0, 0.5, 0.2216], ["Ga", 0.1667, 0.8333, 0.2216], ["Ga", 0.0, 0.0, 0.2216], ["Ga", 0.1667, 0.3333, 0.2216], ["Ga", 0.3333, 0.6667, 0.2216], ["Ga", 0.3333, 0.1667, 0.2216], ["Ga", 0.5, 0.5, 0.2216], ["Ga", 0.6667, 0.8333, 0.2216], ["Ga", 0.5, 0.0, 0.2216], ["Ga", 0.6667, 0.3333, 0.2216], ["Ga", 0.8333, 0.6667, 0.2216], ["Ga", 0.8333, 0.1667, 0.2216], ["N", 0.1667, 0.6667, 0.2353], ["N", 0.3333, 1.0, 0.2353], ["N", 0.1667, 0.1667, 0.2353], ["N", 0.3333, 0.5, 0.2353], ["N", 0.5, 0.8333, 0.2353], ["N", 0.5, 0.3333, 0.2353], ["N", 0.6667, 0.6667, 0.2353], ["N", 0.8333, 1.0, 0.2353], ["N", 0.6667, 0.1667, 0.2353], ["N", 0.8333, 0.5, 0.2353], ["N", 0.0, 0.8333, 0.2353], ["N", 1.0, 0.3333, 0.2353], ["H", 0.3333, 1.0, 0.257], ["H", 0.1667, 0.1667, 0.257], ["H", 0.3333, 0.5, 0.257], ["H", 0.5, 0.8333, 0.257], ["H", 0.6667, 0.6667, 0.257], ["H", 0.6667, 0.1667, 0.257], ["H", 0.8333, 0.5, 0.257], ["H", 0.0, 0.8333, 0.257], ["H", 1.0, 0.3333, 0.257], ["O", 0.29, 0.1094, 0.7423], ["O", 0.8529, 0.7339, 0.77], ["Ta", 0.9753, 0.6602, 0.7513], ["Ta", 0.1385, 0.1799, 0.6623], ["O", 0.6463, 0.9956, 0.6977], ["Ta", 0.3847, 0.5555, 0.8787], ["O", 0.5505, 0.0071, 0.9609], ["O", 0.5361, 0.3731, 0.7336], ["O", 0.1569, 0.4591, 0.7723], ["O", 0.8104, 0.3459, 0.6877], ["O", 0.6672, 0.8492, 0.7445], ["Ta", 0.7958, 0.8663, 0.773], ["O", 0.8967, 0.3153, 0.9164], ["O", 0.1056, 0.4475, 0.6949], ["O", 0.9679, 0.9879, 0.7444], ["O", 0.345, 0.716, 0.9605], ["O", 0.3342, 0.6777, 0.6364], ["O", 0.4917, 0.9833, 0.6374], ["O", 0.6927, 0.3064, 0.9601], ["Ta", 0.3374, 0.8877, 0.7789], ["O", 0.2067, 0.4256, 0.8638], ["O", 0.0875, 0.5833, 0.8418], ["O", 0.3535, 0.8259, 0.915], ["O", 0.8491, 0.1568, 0.9649], ["O", 0.4143, 0.2613, 0.9103], ["Ta", 0.1985, 0.497, 0.7336], ["O", 0.1568, 0.549, 0.9072], ["Ta", 0.5256, 0.8302, 0.7166], ["Ta", 0.1746, 0.6761, 0.9358], ["Ta", 0.7492, 0.1969, 0.9401], ["O", 0.5362, 0.9763, 0.8592], ["O", 0.1568, 0.0301, 0.9179], ["O", 0.9197, 0.0359, 0.7947], ["Ta", 0.5456, 0.3588, 0.884], ["O", 0.9967, 0.4814, 0.6387], ["O", 0.6194, 0.3199, 0.6353], ["O", 0.3734, 0.6415, 0.7331], ["Ta", 0.6593, 0.6513, 0.9369], ["Ta", 0.8477, 0.8395, 0.8724], ["O", 0.9404, 0.2443, 0.8668], ["O", 0.1438, 0.8546, 0.7611], ["O", 0.3368, 0.0457, 0.7989], ["Ta", 0.9671, 0.1457, 0.8274], ["O", 0.7644, 0.0547, 0.8337], ["Ta", 0.486, 0.343, 0.6545], ["Ta", 0.3407, 0.8294, 0.6543], ["O", 0.4409, 0.2362, 0.8511], ["O", 0.6614, 0.0325, 0.9134], ["Ta", 0.515, 0.8585, 0.9332], ["O", 0.1704, 0.0821, 0.6957], ["Ta", 0.966, 0.3537, 0.6671], ["O", 0.6765, 0.8031, 0.8613], ["O", 0.6619, 0.5181, 0.6815], ["O", 0.8337, 0.8611, 0.682], ["Ta", 0.0732, 0.3462, 0.896], ["Ta", 0.6967, 0.7098, 0.664], ["Ta", 0.0807, 0.5188, 0.8044], ["O", 0.3271, 0.3311, 0.6799], ["Ta", 0.6842, 0.3997, 0.7062], ["O", 0.1636, 0.1678, 0.8255], ["Ta", 0.3529, 0.2663, 0.7189], ["O", 0.5326, 0.5182, 0.961], ["O", 0.0664, 0.7375, 0.9109], ["O", 0.0019, 0.9789, 0.9642], ["O", 0.0032, 0.322, 0.8141], ["O", 0.5158, 0.5138, 0.6372], ["O", 0.4999, 0.2455, 0.689], ["O", 0.6698, 0.8362, 0.6376], ["O", 0.0522, 0.541, 0.9613], ["O", 0.9474, 0.5458, 0.7868], ["O", 0.4935, 0.4891, 0.8644], ["In", 0.7207, 0.1473, 0.8704], ["O", 0.1406, 0.3262, 0.6388], ["O", 0.8261, 0.6906, 0.9592], ["O", 0.2987, 0.416, 0.9113], ["O", 0.435, 0.9063, 0.746], ["O", 0.0312, 0.0342, 0.6375], ["O", 0.5549, 0.714, 0.6899], ["O", 0.0935, 0.5992, 0.7369], ["O", 0.5211, 0.6976, 0.9123], ["O", 0.1438, 0.8218, 0.9606], ["O", 0.8102, 0.5089, 0.7337], ["O", 0.1882, 0.8364, 0.6387], ["O", 0.9631, 0.0146, 0.8587], ["O", 0.8963, 0.7172, 0.8573], ["Ta", 0.5703, 0.8663, 0.834], ["Ta", 0.0278, 0.8758, 0.9366], ["O", 0.3229, 0.1777, 0.9617], ["O", 0.8369, 0.1862, 0.6398], ["O", 0.2519, 0.3477, 0.7322], ["O", 0.1874, 0.3184, 0.9616], ["O", 0.4827, 0.9054, 0.8033], ["Ta", 0.101, 0.9595, 0.7297], ["In", 0.7827, 0.0141, 0.667], ["In", 0.086, 0.7303, 0.8664], ["O", 0.6706, 0.8124, 0.8035], ["O", 0.6746, 0.2978, 0.8835], ["O", 0.3617, 0.8192, 0.6929], ["O", 0.8515, 0.8241, 0.9135], ["O", 0.6543, 0.5318, 0.9077], ["Ta", 0.2833, 0.0978, 0.8324], ["O", 0.6407, 0.8091, 0.9588], ["O", 0.4154, 0.6957, 0.8512], ["O", 0.8087, 0.683, 0.6369], ["Ta", 0.2443, 0.2373, 0.9328], ["O", 0.0651, 0.192, 0.913], ["O", 0.2303, 0.7062, 0.7926], ["O", 0.321, 0.2003, 0.6357], ["O", 0.9861, 0.1823, 0.6814], ["O", 0.9976, 0.7743, 0.7168], ["O", 0.201, 0.9364, 0.8531]]}, "structure_after_r2scan": {"lattice_angstrom": [[9.567, 5.524, 0.0], [-9.567, 5.524, 0.0], [0.0, 0.0, 46.874]], "sites_fractional": [["Ga", 0.9994, 0.4995, 0.5996], ["Ga", 0.1658, 0.8334, 0.5997], ["Ga", 0.0013, 0.0009, 0.5983], ["Ga", 0.1628, 0.3333, 0.5992], ["Ga", 0.3324, 0.6657, 0.5973], ["Ga", 0.3297, 0.168, 0.5961], ["Ga", 0.5012, 0.5041, 0.5974], ["Ga", 0.6654, 0.8331, 0.5983], ["Ga", 0.5009, 0.001, 0.5983], ["Ga", 0.6637, 0.3327, 0.5973], ["Ga", 0.8307, 0.667, 0.5993], ["Ga", 0.8334, 0.1693, 0.5999], ["N", 0.164, 0.6661, 0.5851], ["N", 0.3328, 0.0012, 0.5852], ["N", 0.1638, 0.1688, 0.584], ["N", 0.3308, 0.4981, 0.5853], ["N", 0.5, 0.8338, 0.5843], ["N", 0.4978, 0.3354, 0.5836], ["N", 0.6661, 0.6687, 0.584], ["N", 0.8336, 0.002, 0.5859], ["N", 0.6669, 0.1668, 0.5851], ["N", 0.8329, 0.5005, 0.5858], ["N", 0.0002, 0.8333, 0.5857], ["N", 0.9981, 0.3337, 0.585], ["Ga", 0.1658, 0.6664, 0.5435], ["Ga", 0.3332, 0.9997, 0.5433], ["Ga", 0.166, 0.1673, 0.5428], ["Ga", 0.3327, 0.4992, 0.5433], ["Ga", 0.5004, 0.8334, 0.5431], ["Ga", 0.4998, 0.3339, 0.5426], ["Ga", 0.6668, 0.6671, 0.5429], ["Ga", 0.8335, 0.0006, 0.5438], ["Ga", 0.667, 0.1664, 0.5433], ["Ga", 0.8338, 0.5005, 0.5437], ["Ga", 0.0003, 0.8333, 0.5437], ["Ga", 0.9997, 0.3333, 0.5435], ["N", 0.0, 0.5, 0.5295], ["N", 0.1667, 0.8333, 0.5295], ["N", 0.0, 0.0, 0.5295], ["N", 0.1667, 0.3333, 0.5295], ["N", 0.3333, 0.6667, 0.5295], ["N", 0.3333, 0.1667, 0.5295], ["N", 0.5, 0.5, 0.5295], ["N", 0.6667, 0.8333, 0.5295], ["N", 0.5, 0.0, 0.5295], ["N", 0.6667, 0.3333, 0.5295], ["N", 0.8333, 0.6667, 0.5295], ["N", 0.8333, 0.1667, 0.5295], ["Ga", 0.0, 0.5, 0.4878], ["Ga", 0.1667, 0.8333, 0.4878], ["Ga", 0.0, 0.0, 0.4878], ["Ga", 0.1667, 0.3333, 0.4878], ["Ga", 0.3333, 0.6667, 0.4878], ["Ga", 0.3333, 0.1667, 0.4878], ["Ga", 0.5, 0.5, 0.4878], ["Ga", 0.6667, 0.8333, 0.4878], ["Ga", 0.5, 0.0, 0.4878], ["Ga", 0.6667, 0.3333, 0.4878], ["Ga", 0.8333, 0.6667, 0.4878], ["Ga", 0.8333, 0.1667, 0.4878], ["N", 0.1667, 0.6667, 0.4741], ["N", 0.3333, 1.0, 0.4741], ["N", 0.1667, 0.1667, 0.4741], ["N", 0.3333, 0.5, 0.4741], ["N", 0.5, 0.8333, 0.4741], ["N", 0.5, 0.3333, 0.4741], ["N", 0.6667, 0.6667, 0.4741], ["N", 0.8333, 1.0, 0.4741], ["N", 0.6667, 0.1667, 0.4741], ["N", 0.8333, 0.5, 0.4741], ["N", 0.0, 0.8333, 0.4741], ["N", 1.0, 0.3333, 0.4741], ["Ga", 0.1667, 0.6667, 0.4323], ["Ga", 0.3333, 1.0, 0.4323], ["Ga", 0.1667, 0.1667, 0.4323], ["Ga", 0.3333, 0.5, 0.4323], ["Ga", 0.5, 0.8333, 0.4323], ["Ga", 0.5, 0.3333, 0.4323], ["Ga", 0.6667, 0.6667, 0.4323], ["Ga", 0.8333, 1.0, 0.4323], ["Ga", 0.6667, 0.1667, 0.4323], ["Ga", 0.8333, 0.5, 0.4323], ["Ga", 0.0, 0.8333, 0.4323], ["Ga", 1.0, 0.3333, 0.4323], ["N", 0.0, 0.5, 0.4187], ["N", 0.1667, 0.8333, 0.4187], ["N", 0.0, 0.0, 0.4187], ["N", 0.1667, 0.3333, 0.4187], ["N", 0.3333, 0.6667, 0.4187], ["N", 0.3333, 0.1667, 0.4187], ["N", 0.5, 0.5, 0.4187], ["N", 0.6667, 0.8333, 0.4187], ["N", 0.5, 0.0, 0.4187], ["N", 0.6667, 0.3333, 0.4187], ["N", 0.8333, 0.6667, 0.4187], ["N", 0.8333, 0.1667, 0.4187], ["Ga", 0.0, 0.5, 0.3769], ["Ga", 0.1667, 0.8333, 0.3769], ["Ga", 0.0, 0.0, 0.3769], ["Ga", 0.1667, 0.3333, 0.3769], ["Ga", 0.3333, 0.6667, 0.3769], ["Ga", 0.3333, 0.1667, 0.3769], ["Ga", 0.5, 0.5, 0.3769], ["Ga", 0.6667, 0.8333, 0.3769], ["Ga", 0.5, 0.0, 0.3769], ["Ga", 0.6667, 0.3333, 0.3769], ["Ga", 0.8333, 0.6667, 0.3769], ["Ga", 0.8333, 0.1667, 0.3769], ["N", 0.1667, 0.6667, 0.3633], ["N", 0.3333, 1.0, 0.3633], ["N", 0.1667, 0.1667, 0.3633], ["N", 0.3333, 0.5, 0.3633], ["N", 0.5, 0.8333, 0.3633], ["N", 0.5, 0.3333, 0.3633], ["N", 0.6667, 0.6667, 0.3633], ["N", 0.8333, 1.0, 0.3633], ["N", 0.6667, 0.1667, 0.3633], ["N", 0.8333, 0.5, 0.3633], ["N", 0.0, 0.8333, 0.3633], ["N", 1.0, 0.3333, 0.3633], ["H", 0.3333, 1.0, 0.3415], ["H", 0.1667, 0.1667, 0.3415], ["H", 0.3333, 0.5, 0.3415], ["H", 0.5, 0.8333, 0.3415], ["H", 0.6667, 0.6667, 0.3415], ["H", 0.6667, 0.1667, 0.3415], ["H", 0.8333, 0.5, 0.3415], ["H", 0.0, 0.8333, 0.3415], ["H", 1.0, 0.3333, 0.3415], ["Ga", 0.0055, 0.5019, 0.9995], ["Ga", 0.1662, 0.8324, 0.0006], ["Ga", 0.0012, 0.9994, 0.0023], ["Ga", 0.167, 0.3296, 0.0002], ["Ga", 0.3353, 0.6695, 0.9999], ["Ga", 0.3311, 0.1656, 1.0], ["Ga", 0.5009, 0.4983, 0.0007], ["Ga", 0.6658, 0.8309, 0.9991], ["Ga", 0.5046, 0.0004, 0.9994], ["Ga", 0.6679, 0.33, 0.9986], ["Ga", 0.8332, 0.6675, 0.9995], ["Ga", 0.8351, 0.1655, 0.0023], ["N", 0.1697, 0.6684, 0.0142], ["N", 0.336, 0.9992, 0.0125], ["N", 0.1665, 0.165, 0.0153], ["N", 0.3345, 0.5011, 0.0128], ["N", 0.5025, 0.8337, 0.0137], ["N", 0.5023, 0.3317, 0.013], ["N", 0.6674, 0.6665, 0.0138], ["N", 0.8316, 0.9959, 0.0138], ["N", 0.6674, 0.1662, 0.0143], ["N", 0.835, 0.4999, 0.0119], ["N", 0.9997, 0.8301, 0.0144], ["N", 0.0026, 0.3348, 0.0137], ["Ga", 0.1672, 0.667, 0.0554], ["Ga", 0.334, 0.9999, 0.0548], ["Ga", 0.1669, 0.1667, 0.056], ["Ga", 0.3335, 0.5005, 0.0549], ["Ga", 0.5005, 0.8336, 0.0551], ["Ga", 0.5006, 0.333, 0.0549], ["Ga", 0.6671, 0.6672, 0.0552], ["Ga", 0.8325, 0.9988, 0.0555], ["Ga", 0.6661, 0.1667, 0.0555], ["Ga", 0.8335, 0.5, 0.0545], ["Ga", 0.9998, 0.8324, 0.0556], ["Ga", 0.0009, 0.3341, 0.0553], ["N", 0.0, 0.5, 0.0691], ["N", 0.1667, 0.8333, 0.0691], ["N", 0.0, 0.0, 0.0691], ["N", 0.1667, 0.3333, 0.0691], ["N", 0.3333, 0.6667, 0.0691], ["N", 0.3333, 0.1667, 0.0691], ["N", 0.5, 0.5, 0.0691], ["N", 0.6667, 0.8333, 0.0691], ["N", 0.5, 0.0, 0.0691], ["N", 0.6667, 0.3333, 0.0691], ["N", 0.8333, 0.6667, 0.0691], ["N", 0.8333, 0.1667, 0.0691], ["Ga", 0.0, 0.5, 0.1108], ["Ga", 0.1667, 0.8333, 0.1108], ["Ga", 0.0, 0.0, 0.1108], ["Ga", 0.1667, 0.3333, 0.1108], ["Ga", 0.3333, 0.6667, 0.1108], ["Ga", 0.3333, 0.1667, 0.1108], ["Ga", 0.5, 0.5, 0.1108], ["Ga", 0.6667, 0.8333, 0.1108], ["Ga", 0.5, 0.0, 0.1108], ["Ga", 0.6667, 0.3333, 0.1108], ["Ga", 0.8333, 0.6667, 0.1108], ["Ga", 0.8333, 0.1667, 0.1108], ["N", 0.1667, 0.6667, 0.1245], ["N", 0.3333, 1.0, 0.1245], ["N", 0.1667, 0.1667, 0.1245], ["N", 0.3333, 0.5, 0.1245], ["N", 0.5, 0.8333, 0.1245], ["N", 0.5, 0.3333, 0.1245], ["N", 0.6667, 0.6667, 0.1245], ["N", 0.8333, 1.0, 0.1245], ["N", 0.6667, 0.1667, 0.1245], ["N", 0.8333, 0.5, 0.1245], ["N", 0.0, 0.8333, 0.1245], ["N", 1.0, 0.3333, 0.1245], ["Ga", 0.1667, 0.6667, 0.1662], ["Ga", 0.3333, 1.0, 0.1662], ["Ga", 0.1667, 0.1667, 0.1662], ["Ga", 0.3333, 0.5, 0.1662], ["Ga", 0.5, 0.8333, 0.1662], ["Ga", 0.5, 0.3333, 0.1662], ["Ga", 0.6667, 0.6667, 0.1662], ["Ga", 0.8333, 1.0, 0.1662], ["Ga", 0.6667, 0.1667, 0.1662], ["Ga", 0.8333, 0.5, 0.1662], ["Ga", 0.0, 0.8333, 0.1662], ["Ga", 1.0, 0.3333, 0.1662], ["N", 0.0, 0.5, 0.1799], ["N", 0.1667, 0.8333, 0.1799], ["N", 0.0, 0.0, 0.1799], ["N", 0.1667, 0.3333, 0.1799], ["N", 0.3333, 0.6667, 0.1799], ["N", 0.3333, 0.1667, 0.1799], ["N", 0.5, 0.5, 0.1799], ["N", 0.6667, 0.8333, 0.1799], ["N", 0.5, 0.0, 0.1799], ["N", 0.6667, 0.3333, 0.1799], ["N", 0.8333, 0.6667, 0.1799], ["N", 0.8333, 0.1667, 0.1799], ["Ga", 0.0, 0.5, 0.2216], ["Ga", 0.1667, 0.8333, 0.2216], ["Ga", 0.0, 0.0, 0.2216], ["Ga", 0.1667, 0.3333, 0.2216], ["Ga", 0.3333, 0.6667, 0.2216], ["Ga", 0.3333, 0.1667, 0.2216], ["Ga", 0.5, 0.5, 0.2216], ["Ga", 0.6667, 0.8333, 0.2216], ["Ga", 0.5, 0.0, 0.2216], ["Ga", 0.6667, 0.3333, 0.2216], ["Ga", 0.8333, 0.6667, 0.2216], ["Ga", 0.8333, 0.1667, 0.2216], ["N", 0.1667, 0.6667, 0.2353], ["N", 0.3333, 1.0, 0.2353], ["N", 0.1667, 0.1667, 0.2353], ["N", 0.3333, 0.5, 0.2353], ["N", 0.5, 0.8333, 0.2353], ["N", 0.5, 0.3333, 0.2353], ["N", 0.6667, 0.6667, 0.2353], ["N", 0.8333, 1.0, 0.2353], ["N", 0.6667, 0.1667, 0.2353], ["N", 0.8333, 0.5, 0.2353], ["N", 0.0, 0.8333, 0.2353], ["N", 1.0, 0.3333, 0.2353], ["H", 0.3333, 1.0, 0.257], ["H", 0.1667, 0.1667, 0.257], ["H", 0.3333, 0.5, 0.257], ["H", 0.5, 0.8333, 0.257], ["H", 0.6667, 0.6667, 0.257], ["H", 0.6667, 0.1667, 0.257], ["H", 0.8333, 0.5, 0.257], ["H", 0.0, 0.8333, 0.257], ["H", 1.0, 0.3333, 0.257], ["O", 0.2857, 0.0957, 0.7422], ["O", 0.8493, 0.7217, 0.7701], ["Ta", 0.9758, 0.6495, 0.7515], ["Ta", 0.137, 0.173, 0.6622], ["O", 0.645, 0.9893, 0.6989], ["Ta", 0.3749, 0.5403, 0.8795], ["O", 0.5389, 0.9999, 0.9602], ["O", 0.534, 0.3573, 0.7344], ["O", 0.1533, 0.4475, 0.7722], ["O", 0.8074, 0.3355, 0.6876], ["O", 0.6629, 0.8376, 0.7452], ["Ta", 0.7942, 0.8543, 0.7731], ["O", 0.8987, 0.3193, 0.9168], ["O", 0.1023, 0.4346, 0.695], ["O", 0.9643, 0.9776, 0.7445], ["O", 0.3413, 0.7086, 0.9606], ["O", 0.3349, 0.6736, 0.6365], ["O", 0.4944, 0.9777, 0.6375], ["O", 0.6821, 0.3045, 0.9598], ["Ta", 0.3337, 0.8752, 0.7795], ["O", 0.1992, 0.4127, 0.8638], ["O", 0.0764, 0.5681, 0.8417], ["O", 0.3513, 0.8177, 0.9147], ["O", 0.8323, 0.1589, 0.9634], ["O", 0.3988, 0.253, 0.9117], ["Ta", 0.1964, 0.4846, 0.7335], ["O", 0.1563, 0.5461, 0.9061], ["Ta", 0.523, 0.8219, 0.717], ["Ta", 0.173, 0.6702, 0.9357], ["Ta", 0.7359, 0.1998, 0.9374], ["O", 0.5307, 0.9589, 0.8585], ["O", 0.1473, 0.0181, 0.9171], ["O", 0.9197, 0.0215, 0.7956], ["Ta", 0.5386, 0.3383, 0.8874], ["O", 0.9945, 0.4754, 0.6389], ["O", 0.615, 0.3128, 0.6351], ["O", 0.3703, 0.6305, 0.7327], ["Ta", 0.6537, 0.6421, 0.9369], ["Ta", 0.844, 0.8242, 0.8724], ["O", 0.9329, 0.2326, 0.8672], ["O", 0.1389, 0.8423, 0.7612], ["O", 0.336, 0.0329, 0.8], ["Ta", 0.9658, 0.1316, 0.8283], ["O", 0.7617, 0.0381, 0.8341], ["Ta", 0.4848, 0.3383, 0.6549], ["Ta", 0.3417, 0.825, 0.6543], ["O", 0.4485, 0.2202, 0.8535], ["O", 0.6617, 0.0195, 0.9137], ["Ta", 0.513, 0.8525, 0.9335], ["O", 0.1662, 0.0725, 0.6955], ["Ta", 0.9629, 0.3456, 0.667], ["O", 0.672, 0.7852, 0.8614], ["O", 0.6581, 0.5093, 0.6822], ["O", 0.8342, 0.8545, 0.6819], ["Ta", 0.0651, 0.3369, 0.8968], ["Ta", 0.6971, 0.7025, 0.6643], ["Ta", 0.0751, 0.5035, 0.8045], ["O", 0.3246, 0.3222, 0.6802], ["Ta", 0.6811, 0.3892, 0.7066], ["O", 0.1641, 0.1537, 0.8273], ["Ta", 0.3508, 0.2534, 0.7191], ["O", 0.5284, 0.5115, 0.9614], ["O", 0.0603, 0.7289, 0.9114], ["O", 0.0027, 0.9781, 0.9637], ["O", 0.9999, 0.3066, 0.8141], ["O", 0.5148, 0.5093, 0.6375], ["O", 0.4969, 0.2367, 0.6887], ["O", 0.6715, 0.8306, 0.6378], ["O", 0.0514, 0.5353, 0.9613], ["O", 0.9414, 0.5273, 0.786], ["O", 0.4812, 0.4665, 0.8678], ["In", 0.7136, 0.1261, 0.8712], ["O", 0.1389, 0.3198, 0.6389], ["O", 0.8228, 0.6872, 0.9596], ["O", 0.2796, 0.4015, 0.9123], ["O", 0.431, 0.8949, 0.7465], ["O", 0.0321, 0.0276, 0.6372], ["O", 0.5559, 0.7091, 0.6899], ["O", 0.0916, 0.5883, 0.7366], ["O", 0.5158, 0.684, 0.913], ["O", 0.1403, 0.8156, 0.9606], ["O", 0.809, 0.5015, 0.7332], ["O", 0.1899, 0.8334, 0.6389], ["O", 0.9591, 0.0014, 0.8597], ["O", 0.894, 0.7027, 0.8573], ["Ta", 0.5666, 0.8479, 0.8338], ["Ta", 0.021, 0.8659, 0.9367], ["O", 0.3096, 0.1663, 0.962], ["O", 0.8357, 0.1792, 0.6398], ["O", 0.2526, 0.3372, 0.7325], ["O", 0.1723, 0.3083, 0.9622], ["O", 0.4781, 0.8864, 0.803], ["Ta", 0.0962, 0.9481, 0.7294], ["In", 0.7781, 0.0061, 0.6675], ["In", 0.0845, 0.7181, 0.867], ["O", 0.67, 0.799, 0.8039], ["O", 0.6523, 0.2542, 0.8943], ["O", 0.3619, 0.812, 0.6929], ["O", 0.8441, 0.8111, 0.9135], ["O", 0.6518, 0.5159, 0.9092], ["Ta", 0.2865, 0.0866, 0.8339], ["O", 0.6369, 0.8022, 0.9591], ["O", 0.4119, 0.6774, 0.8506], ["O", 0.8073, 0.6731, 0.6372], ["Ta", 0.2243, 0.222, 0.9339], ["O", 0.0478, 0.1774, 0.9138], ["O", 0.2225, 0.694, 0.7931], ["O", 0.3197, 0.197, 0.6355], ["O", 0.9824, 0.1726, 0.6811], ["O", 0.9951, 0.7629, 0.7168], ["O", 0.2004, 0.9251, 0.8542]]}, "definitions": "The barrier for holes is the channel's valence edge less the insulator's, and that for electrons is the insulator's conduction edge less the channel's. By our own rule, the glass's valence edge passes over one filled level for every 20 anions, which in oxides usually puts it 0.2 to 0.7 eV under the highest, and with nitrogen can put it further. Its conduction edge passes over up to as many empty levels that are spread over fewer than ten atoms.", "run_times": ["r²SCAN and HSE06 on the channel's crystal (4 atoms): 11 s on 16 vCPUs (Intel Xeon).", "melt, quench and vibrations of the glass with PET-MAD, 6 runs (102 atoms): 977 to 1,163 s each on 4 vCPUs (Intel Xeon).", "r²SCAN relaxation of the glass in the DFT code, 6 runs (102 atoms): 359 to 1,834 s each on 16 vCPUs (Intel Xeon).", "levels of the glass in the DFT code, once with HSE06 and twice with dielectric-dependent PBE0, 6 runs (102 atoms): 379 to 1,268 s each on 16 vCPUs (Intel Xeon).", "melt and quench of the insulator on the channel with PET-MAD, 10 runs (279 atoms): 822 to 1,448 s each on 16 vCPUs (AMD EPYC, Intel Xeon).", "r²SCAN relaxation of the stack in the DFT code, 10 runs (369 atoms): 423 to 1,060 s each on 16 vCPUs (Intel Xeon)."]}